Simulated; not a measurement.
{"formula": "Tb3Fe5O12", "space_group": "Ia-3d", "property": "relaxed structure and ground state", "method": {"name": "optB88-vdW", "program": "VASP 6.6.1", "in_general": "The crystal is relaxed with density functional theory in VASP, a plane-wave PAW code, using optB88-vdW, a nonlocal van der Waals functional, with spin. DFT starts from a learned potential's guess (PET-MAD or PET-OMat) where that lies near the starting structure, and from the starting structure too where the guess goes far. A few collinear magnetic orders are tried wherever a moment survives, and the relaxation keeps the starting symmetry unless such an order lowers it. All this is at 0 K, for perfectly ordered crystals, without zero-point energy, spin–orbit coupling or a Hubbard U. VASP gives the energies, forces and stresses, and our own optimiser moves the atoms and the cell, with the stress corrected for the finite cutoff.", "caveats": ["Holding 4f in the core can leave false steps in formation energy against La and Lu, which keep it in the valence. We haven't measured them in optB88-vdW. A frozen 4f shell overstates the lanthanides' contraction. In our r²SCAN tests against measured cells, insulators' volumes were typically 2% too large with Pr or Nd and 1 to 2% too small with Dy to Tm, against 0.5% too large with Y, La or Lu.", "Tb's filled 4f level can really lie above the anions' bands, and narrow the gap greatly. Tb₂O₃'s measured optical gap is 3.8 eV (quoted by Gillen et al., arXiv:1208.0503), while in our test HSE06 gave 5.1 with that shell frozen.", "This functional's exchange is a GGA's, which makes a magnetic insulator's gap far too narrow, or closes it. In our test rev-vdW-DF2 gave NiCl₂ 1.0 eV, where HSE06 gave 4.2.", "Our PAW files hold the 4f electrons of Tb in the core, as those of a trivalent ion, so its 4f moments and levels are left out unless a method treats that shell by name."]}, "notes": ["Tb is calculated as trivalent, with its 4f electrons held in the core, so their moment and levels are left out.", "This functional's exchange is a GGA's, which makes a magnetic insulator's gap far too narrow, or closes it. In our test rev-vdW-DF2 gave NiCl₂ 1.0 eV, where HSE06 gave 4.2."], "caution": "Some of these results are doubtful; see the notes after them.", "structure": {"cell": {"a": 12.395}, "sites": [["Tb", "24c", 0.125, 0, 0.25], ["Fe", "16a", 0, 0, 0], ["Fe", "24d", 0.375, 0, 0.25], ["O", "96h", 0.0279, 0.0568, 0.65]], "relaxed_in": "optB88-vdW", "starting_structure": "a measured one from the Crystallography Open Database", "before_relaxation": {"space_group": "Ia-3d", "cell": {"a": 12.435}, "sites": [["Tb", "24c", 0.125, 0, 0.25], ["Fe", "16a", 0, 0, 0], ["Fe", "24d", 0.375, 0, 0.25], ["O", "96h", 0.0271, 0.0562, 0.6495]]}}, "values": {"volume_Å3_per_atom": 11.9, "density_g_per_cm3": 6.61, "formation_energy_eV_per_atom": -2.434, "band_gap_eV": 0.6, "least_direct_gap_eV": 0.7, "magnetic_order_without_4f_moments": "ferrimagnetic", "net_spin_moment_without_4f_moments_μB_per_formula_unit": 5.0, "largest_atomic_spin_moment_without_4f_moments_μB": 3.51}, "measured": ["Measured at an unlisted temperature: a = 12.435 Å (Izvestiya Akademii Nauk SSSR, Neorganicheskie Materialy 9, 809, 1973; COD 1525935). The relaxed volume is 1.0% smaller. In the measured cell, the relaxed fractional coordinates put every atom within 0.02 Å of its measured place."], "notes_on_the_results": {"notes": ["Relaxed Tb₃Fe₅O₁₂: space group Ia-3d, 80 atoms in the primitive cell, 11.90 Å³ per atom, 6.61 g/cm³", "Neighbours: Tb has 8 O (4 at 2.37 and 4 at 2.44 Å). Fe1 has 6 O at 2.02 Å [FeO₆ octahedron, angles 84 to 96°]. Fe2 has 4 O at 1.87 Å [FeO₄ tetrahedron, angles 100 to 115°]. O has 2 Fe at 1.87 and 2.02 Å (126° apart) and 2 Tb at 2.37 and 2.44 Å. The shortest Tb–Fe distance is 3.10 Å, Fe–Fe 3.46 Å and Tb–Tb 3.80 Å.", "Formation energy: −2.434 eV per atom, from hcp Tb (space group P6_3/mmc), ferromagnetic bcc Fe (space group Im-3m) and O₂ molecules.", "Holding 4f in the core can leave false steps in formation energy against La and Lu, which keep it in the valence. We haven't measured them in optB88-vdW. A frozen 4f shell overstates the lanthanides' contraction. In our r²SCAN tests against measured cells, insulators' volumes were typically 2% too large with Pr or Nd and 1 to 2% too small with Dy to Tm, against 0.5% too large with Y, La or Lu. Tb's filled 4f level can really lie above the anions' bands, and narrow the gap greatly. Tb₂O₃'s measured optical gap is 3.8 eV (quoted by Gillen et al., arXiv:1208.0503), while in our test HSE06 gave 5.1 with that shell frozen.", "Magnetism: undecided, since a doubled cell would be over our limit of 80 atoms, and so no order that alternates from cell to cell was tried. The results here are for the lowest order that was found without doubling the cell, which is ferrimagnetic, with a net moment of 5.00 μB per formula unit (μ₀M = 0.245 T). Spins are opposed in all of the Fe1–Fe2 pairs at 3.46 Å and in none of the Fe2–Fe2 pairs at 3.80 Å. The moments within atomic spheres, whose radii are about 0.4 of each atom's shortest bond and so grow with it, are Fe1 −3.51, Fe2 3.29, O 0.09 μB. Tb's 4f moment is left out, since its 4f electrons are held in the core.", "This is the lowest state found from 17 collinear starts. On the structure relaxed from parallel spins, rougher runs with fewer k-points give the states these energies in meV per Fe, by the share of Fe1–Fe2 pairs that are opposed: this order (all at 3.43 Å), −198; parallel (1.4 to 3.3 μB on Fe), −37; half at 3.43 Å, −0.5; parallel on Fe2 with Fe1 opposed (0.4 to 3.3 μB on Fe), 0. With each relaxed and with the full k-points, this state lies 239 meV per Fe below parallel spins. The list leaves out the state without moments, which lies at +696. In the list, the states at −37, −0.5 and 0 are metals.", "Parallel spins stay a metal, where this order has a gap. They may have missed a filling of the orbitals that would give them one too, so the difference between the two may not be a coupling of the spins, and isn't counted as one.", "Band gap (optB88-vdW): 0.60 eV, from the top of the valence bands at Γ in the majority spin to the bottom of the conduction bands at Γ in the other. The least direct gap within one spin is 0.70 eV, at Γ."], "on_the_method": {"caveats": ["Parallel spins stay a metal, where this order has a gap. They may have missed a filling of the orbitals that would give them one too, so the difference between the two may not be a coupling of the spins, and isn't counted as one."]}}, "run_times": {"this_calculation": ["The learned potential PET-OMat, first guess at the structure, which DFT may not use (80 atoms): 15 s on 4 vCPUs (AMD EPYC).", "VASP, optB88-vdW single point, 23 runs (80 atoms): from 8.8 min (3×3×3 k-mesh, light settings) to 6.8 h (3×3×3 k-mesh, spin-polarised, light settings) on 32 vCPUs, summing to 21 h.", "The learned potential PET-OMat, finite-difference Hessian to precondition DFT's relaxation, 7 runs (80 atoms): 12 to 17 s each on 4 vCPUs (AMD EPYC), summing to 96 s.", "VASP, optB88-vdW relaxation, 6 runs (80 atoms, 3×3×3 k-mesh, spin-polarised): from 86 min (4 steps) to 6.3 h (10 steps) on 32 vCPUs, summing to 17 h.", "VASP, optB88-vdW relaxation, unfinished (80 atoms, 3×3×3 k-mesh, spin-polarised): 5.0 h on 32 vCPUs (AMD EPYC).", "VASP, optB88-vdW single point with band energies (80 atoms, 3×3×3 k-mesh, bands at 24 k-points, spin-polarised): 2.6 h on 32 vCPUs (AMD EPYC).", "Together these used 1471 vCPU-hours."]}}